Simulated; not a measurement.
{"material": "amorphous Ba₀.₈Al₀.₂O₁.₁ on 4H-SiC", "family": "amorphous insulators on GaN and silicon carbide", "design": {"channel": "4H-SiC", "host": "Ba", "guest": "Al", "share": 0.2, "nitrogen": 0}, "what": "band alignment of amorphous Ba₀.₈Al₀.₂O₁.₁ on 4H-SiC(0001)", "method": "The line-up is the mean of 10 stacks in r²SCAN, and the insulator's edges are the median of 6 vibrating cells in dielectric-dependent PBE0. All were quenched with the learned potential PET-MAD. The channel's edges are HSE06's, with spin–orbit coupling. The code is our DFT code, but for the channel's lattice and spin–orbit shift and the permittivity, which are VASP's. The interfaces are abrupt, with no interlayer. A stack has a gap if r²SCAN gives it over 0.3 eV at its one k-point. The others are averaged in, and the barriers are unsound if they are the majority. The optical permittivity is from r²SCAN in VASP.", "check_against_measurements": {"summary": "Barriers for holes were compared with 18 photoemission values from three groups, mostly of simple oxides on GaN. A change of insulator within one group's values was 0.63 eV off, against 1.03 eV for predicting no change, but among the metal oxides alone it was hardly better than predicting no change. Barriers for electrons failed the same check (1.6 eV off, no better than no change), and oxynitrides, the interface's own dipole and the other properties are unchecked.", "properties": {"barrier for holes": {"bar": "missed, with an error in a change of 0.63 eV, where 0.5 was allowed and predicting no change gives 1.03", "least_change_taken_as_resolved": "0.65 eV"}}, "failed": {"barrier for electrons": "an error in a change of 1.63 eV, against a bar of 0.50 and 1.60 for predicting no change"}}, "known_limit": "Against 12 measured cases on GaN and SiC, ten of this method's conduction edges were within about 0.8 eV, as often high as low. MgO's was about 3 eV too low, and that of an oxide of Al and Ti 1.5 eV too high. So a change in the barrier for electrons between insulators was no better than predicting none.", "caveats": ["By our own rule, a cell is partly crystallised if its cations' strongest Bragg peak is over half a perfect crystal's. Glassy ones have 0.15 to 0.4 of it, and some lie between.", "The hybrid's gaps of these glasses can miss those of real films by about 2 eV either way. Silica's is 9.9 eV against a measured 8.9 (Afanas'ev and Stesmans, 2000), and MgO's barriers on GaN are 2.3 eV for holes and 0.1 for electrons, against a measured 1.2 and 2.8 (Supardan and colleagues, 2019)."], "percent_of_stacks_with_a_gap": 100.0, "channel_gap_ev": 3.137, "values": {"electron_barrier_ev": 0.288, "hole_barrier_ev": 1.05, "insulator_gap_ev": 4.475}, "standard_errors_of_sampling": {"electron_barrier_ev": 0.177, "hole_barrier_ev": 0.164, "insulator_gap_ev": 0.068}, "partly_crystallised_but_counted_with_the_rest": {"stacks": "0 of 10", "cells_of_the_glass": "0 of 6"}, "definitions": "The barrier for holes is the channel's valence edge less the insulator's, and that for electrons is the insulator's conduction edge less the channel's. By our own rule, the glass's valence edge passes over one filled level for every 20 anions, which in oxides usually puts it 0.2 to 0.7 eV under the highest, and with nitrogen can put it further. Its conduction edge passes over up to as many empty levels that are spread over fewer than ten atoms.", "run_times": ["r²SCAN and HSE06 on the channel's crystal in our DFT code (8 atoms): 8 s on 16 vCPUs (Intel Xeon).", "melt, quench and vibrations of the glass with PET-MAD, 6 runs (105 atoms): 2,397 to 2,538 s each on 4 vCPUs (AMD EPYC).", "r²SCAN relaxation of the glass in our DFT code, 6 runs (105 atoms): 205 to 1,038 s each on 16 vCPUs (AMD EPYC, Intel Xeon).", "levels of the glass in our DFT code, once with HSE06 and twice with dielectric-dependent PBE0, 6 runs (105 atoms): 529 to 970 s each on 16 vCPUs (AMD EPYC, Intel Xeon).", "melt and quench of the insulator on the channel with PET-MAD, 10 runs (264 atoms): 744 to 1,580 s each on 16 vCPUs (AMD EPYC, Intel Xeon).", "r²SCAN relaxation of the stack in our DFT code, 10 runs (360 atoms): 208 to 429 s each on 16 vCPUs (AMD EPYC, Intel Xeon)."]}